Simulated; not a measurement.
{"formula": "Li2TeO4", "space_group": "P4_122", "property": "quasiparticle band gap", "method": {"name": "G₀W₀ from r²SCAN, without phonons or spin–orbit coupling, but for the values that name the coupling", "program": "dft", "known_error": "In our tests on 25 oxides such as SnO₂, CaO and LaAlO₃, G₀W₀ from r²SCAN missed 12 measured band gaps by 0.4 eV on average, either way, and lay 0.3 above 13 edges of absorption."}, "notes": ["For the gap with spin–orbit coupling, each band edge is moved as the coupling moves it in r²SCAN.", "Excitons absorb light below this gap: by some tens of meV in a covalent semiconductor, by up to several tenths of an eV in an oxide, and by 1 to 4 eV where molecular ions or separate groups, such as NO₂⁻ or VO₄³⁻, hold them.", "The DFT code gives the quasiparticle levels, and our own scripts extrapolate them in plane waves and k-points and interpolate them onto a denser mesh of k-points."], "caution": "Some of these results are doubtful; see the notes after them.", "structure": {"cell": {"a": 6.036, "c": 8.305}, "sites": [["Li", "4a", 0, 0.2076, 0], ["Li", "4c", 0.2455, 0.2455, 0.375], ["Te", "4b", 0.5, 0.2299, 0], ["O", "8d", 0.0309, 0.2683, 0.7446], ["O", "8d", 0.2751, 0.4808, 0.9841]], "relaxed_in": "r²SCAN", "starting_structure": "a calculated one from the Materials Project"}, "values": {"band_gap_eV": 5.56, "gap_type": "indirect, but nearly direct", "valence_top_at": "Z", "conduction_bottom_at": "Γ", "least_direct_gap_eV": 5.57, "least_direct_gap_at": "Γ", "numerical_error_eV": 0.07, "quasiparticle_weight_at_valence_top": 0.78, "quasiparticle_weight_at_conduction_bottom": 0.83, "gap_between_the_same_states_in_r²SCAN_eV": 3.27, "gap_between_the_same_states_with_bare_exchange_eV": 12.9, "band_gap_with_spin_orbit_eV": 5.56, "least_direct_gap_with_spin_orbit_eV": 5.58}, "ground_state": {"method": "r²SCAN", "program": "dft", "energy_above_hull_meV_per_atom": 0, "band_gap_eV": 3.26, "band_gap_with_spin_orbit_eV": 3.27, "magnetic_order": "none"}, "notes_on_the_results": {"notes": ["Other k-points, in another valley or along a flat band, lie so near an edge in energy that whether the gap is direct is too close to tell. Taken at face value, the valence band is 0.02 eV lower at Γ than at Z.", "In r²SCAN the valence-band top is at Γ, where G₀W₀'s band is too near its own top to tell which is higher.", "On 27 k-points, with the screening and the empty bands cut off at 100 eV, G₀W₀'s gap is an unconverged 5.36 eV. Extrapolating the mesh, from 8 and 27 points, changes that by −0.01 eV. Extrapolating the basis, by runs with harder PAW files and cutoffs of up to 260 eV on a coarser mesh, and by a remainder that is fitted to higher cutoffs in small cells, changes it by +0.20 eV. An edge lies between the mesh's points, where the correction is interpolated. The numerical error is about ±0.07 eV, mostly from the basis.", "Spin–orbit coupling changes r²SCAN's gap by under 0.02 eV."]}, "run_times": {"this_property": ["G₀W₀@r²SCAN quasiparticle energies with their ground state, 4 runs (28 atoms): from 14 s (2 k-points, 779 bands, 100 eV screening cutoff) to 1.8 min (2 k-points, 1,548 bands, 165 eV screening cutoff) on 4 vCPUs (Intel Xeon), summing to 4.2 min.", "G₀W₀@r²SCAN quasiparticle energies with their ground state, 2 runs (28 atoms): 54 s (3×3×3 k-mesh, 779 bands, 100 eV screening cutoff) and 70 s (2 k-points, 2,973 bands, 260 eV screening cutoff) on 16 vCPUs (Intel Xeon).", "r²SCAN single point with band energies (28 atoms, 36 k-points, bands at 5 k-points): 17 s on 4 vCPUs (Intel Xeon).", "r²SCAN+SOC single point with band energies (28 atoms, 36 k-points, with a search for the band edges over many further k-points): 18 s on 16 vCPUs (AMD EPYC).", "Together these used 56 vCPU-minutes."]}}